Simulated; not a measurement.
{"formula": "Ca3Ag4Sn4", "space_group": "Immm", "property": "electric field gradients and quadrupole couplings", "method": {"name": "r²SCAN", "program": "dft", "known_error": "In our tests on 74 crystals, 83 quadrupole couplings of various elements lay typically 10% from the measured ones, and within 25% four times in five, though small ones can be far off."}, "notes": ["Spin–orbit coupling is left out, which can move the gradients at and beside Sn. In our tests it moved some heavy elements' by next to nothing, and Bi's in Bi₂Se₃ by over half.", "The remaining notes are on the crystal's structure and ground state.", "r²SCAN puts grey tin, the reference for Sn, about 0.1 eV per atom too far below white tin, the metal (against the real difference in Mehl et al., arXiv:2010.07168). So a metal's formation energy can be about 0.1 eV too high for each Sn atom, as our fit to measured intermetallics also finds, with a wide scatter. That changes its energy above the hull only where elemental Sn is a competing phase."], "caution": "Some of these results are doubtful; see the notes after them.", "values": {"sites": null}, "structure": {"cell": {"a": 3.749, "b": 4.806, "c": 29.499}, "sites": [["Ca", "2a", 0, 0, 0], ["Ca", "4j", 0.5, 0, 0.3558], ["Ag", "4i", 0, 0, 0.2615], ["Ag", "4j", 0.5, 0, 0.094], ["Sn", "4i", 0, 0, 0.4506], ["Sn", "4j", 0.5, 0, 0.1872]], "relaxed_in": "r²SCAN", "starting_structure": "a calculated one from the Alexandria database"}, "ground_state": {"method": "r²SCAN", "program": "dft", "energy_above_hull_meV_per_atom": 37, "magnetic_order": "none"}, "notes_on_the_results": {"notes": ["The gradients are for atoms at rest. Vzz is the tensor's principal value of largest size, in 10²¹ V/m², and η its asymmetry. C_Q is the size of eQVzz/h, for ⁴³Ca, which has spin 7/2 and Q = −40.8 mb (Stone, IAEA, INDC(NDS)-0833, 2021). A site's number counts its element's sites in the structure's order. None is given as a value, since a gradient at Ca didn't settle.", "The gradient at Ca1 didn't settle, since its Vzz of about −0.20 changes by 0.07 on a coarser mesh of k-points.", "At Ca2, Vzz = +0.60 along c and η = 0.37, so ⁴³Ca has C_Q = 0.592 MHz and its highest NQR line at 0.125 MHz.", "Vzz at other sites: Ag1 +5.08, Ag2 +14.4, Sn1 −16.1, Sn2 +15.4.", "At another element's site that isn't called unsure, a coarser mesh of k-points may change the gradient by up to a quarter, or by 0.04 × 10²¹ V/m² where it is small."]}, "run_times": {"this_property": ["r²SCAN single point with electric field gradients, 2 runs (11 atoms): 16 s (392 k-points) and 19 s (784 k-points) on 16 vCPUs (AMD EPYC)."]}}